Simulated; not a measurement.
{"formula": "HfV2F8", "space_group": "C2/m", "property": "effective masses", "method": {"name": "r²SCAN+U without spin–orbit coupling or phonons, as the bare bands' conductivity masses, averaged over each edge's carriers at 300 K", "program": "The DFT code and BoltzTraP2 26.3.1"}, "notes": ["A carrier's mass is the harmonic mean over directions.", "The distance to the next band is the least at one k-point, among the states within 0.1 eV of the edge.", "The moments are held in their order, which a real crystal may have lost at 300 K. Another order, even of nearly the same energy, can halve or double a heavy mass.", "Values are capped at 50 mₑ. A heavier mass is only rough, and the interpolation's noise can make it far too light.", "These masses can depend strongly on the U, and with the same U two codes differed by a quarter in one of our tests. Real carriers in such a crystal may hop as small polarons, which are left out.", "Coordinates of k are in the reciprocal axes of the conventional cell.", "The remaining notes are on the crystal's structure and ground state.", "In our tests on five chlorides and bromides, the gap in r²SCAN with a U was up to 1.5 eV too narrow. We have tested no fluoride, whose gap may be several eV too narrow.", "r²SCAN+U can choose the wrong magnetic order, or give one to a crystal that really has none."], "caution": "Some of these results are doubtful; see the notes after them.", "values": {"electron_mass_mₑ": 2.8, "electron_masses_by_direction_mₑ": {"along c": 1.7, "along b": 2.2, "normal to the bc plane": 28}, "electron_density_of_states_mass_mₑ": 3.9, "effective_density_of_conduction_states_at_300_K_per_cm3": 1.9e+20, "conduction_bottom_at": "Γ", "distance_to_the_next_conduction_band_of_its_spin_eV": 0.41, "hole_mass_mₑ": 7.3, "hole_masses_by_direction_mₑ": {"along c": 2.6, "along b": "over 50", "normal to the bc plane": "over 50"}, "hole_density_of_states_mass_mₑ": 16, "effective_density_of_valence_states_at_300_K_per_cm3": 1.5e+21, "valence_top_at": "zone-boundary point k = (0, 0, 0.5)", "distance_to_the_next_valence_band_of_its_spin_eV": 0.01}, "structure": {"cell": {"a": 9.569, "b": 7.087, "c": 4.289, "beta": 93.86}, "sites": [["Hf", "2a", 0, 0, 0], ["V", "4i", 0.3823, 0, 0.7372], ["F", "4i", 0.1667, 0, 0.7446], ["F", "4i", 0.3998, 0, 0.2404], ["F", "8j", 0.0986, 0.2075, 0.246]], "relaxed_in": "r²SCAN+U (U = 1 eV on V)", "starting_structure": "a calculated one from the Alexandria database"}, "ground_state": {"method": "r²SCAN+U", "program": "dft", "energy_above_hull_meV_per_atom": 58, "magnetic_order": "antiferromagnetic"}, "notes_on_the_results": {"notes": ["Holes, whose edge lies at the zone-boundary point k = (0, 0, 0.5): 2.56 mₑ along c, 61 along b and 310 normal to the bc plane, with a harmonic mean of 7.31. Their density-of-states mass, with all bands and valleys, is 15.6 mₑ. At the edge's own wavevector, the next band of its spin lies 0.09 eV lower. Among the states within 0.1 eV of the edge, that vertical distance falls to about 0.01 eV."], "on_the_method": {"known_error": "We have no test on magnets or on bands as narrow as its holes', whose masses depend strongly on the functional and the U, and whose real carriers often hop as small polarons."}}, "run_times": {"this_property": ["r²SCAN+U single point with band energies, 5 runs (11 atoms, 288 k-points, spin-polarised): from 21 s (bands at 87 k-points) to 42 s (bands at 320 k-points) on 16 vCPUs (AMD EPYC), summing to 2.7 min.", "BoltzTraP2, band interpolation and Boltzmann transport (11 atoms, 10 bands, 446 irreducible k-points): 10 s on 4 vCPUs (Intel Xeon).", "Together these used 43 vCPU-minutes."]}}